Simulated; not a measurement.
{"formula": "YZn2Si2", "space_group": "I4/mmm", "property": "electric field gradients and quadrupole couplings", "method": {"name": "r²SCAN", "program": "dft", "known_error": "In our tests on 74 crystals, 83 quadrupole couplings of various elements lay typically 10% from the measured ones, and within 25% four times in five, though small ones can be far off."}, "notes": ["The gradients are for atoms at rest. Vzz is the tensor's principal value of largest size. A coupling is the size of eQVzz/h, for the isotope's tabulated quadrupole moment Q (Stone, IAEA, INDC(NDS)-0833, 2021)."], "caution": "Some of these results are doubtful; see the notes after them.", "structure": {"cell": {"a": 4.012, "c": 10.758}, "sites": [["Y", "2a", 0, 0, 0], ["Zn", "4d", 0, 0.5, 0.25], ["Si", "4e", 0, 0, 0.3904]], "relaxed_in": "r²SCAN", "starting_structure": "a calculated one from the Alexandria database"}, "values": {"sites": {"Y": {"Vzz_1e21_V_per_m2": 3.88, "asymmetry": 0.0}, "Zn": {"Vzz_1e21_V_per_m2": -1.86, "asymmetry": 0.0, "Vzz_axis": "along c", "isotope": "67Zn", "quadrupole_coupling_size_MHz": 5.48, "highest_NQR_line_MHz": 1.64}, "Si": {"Vzz_1e21_V_per_m2": 2.73, "asymmetry": 0.0}}}, "ground_state": {"method": "r²SCAN", "program": "dft", "energy_above_hull_meV_per_atom": 95, "magnetic_order": "none"}, "notes_on_the_results": {"notes": ["At Y and Si, a coarser mesh of k-points may change the gradient by up to a quarter, or by 0.04 × 10²¹ V/m² where it is small."]}, "run_times": {"this_property": ["r²SCAN single point with electric field gradients, 2 runs (5 atoms): 16 s (2,048 k-points) and 29 s (4,608 k-points) on 4 vCPUs (Intel Xeon)."]}}